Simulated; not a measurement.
{"formula": "TlH2PO4", "space_group": "P-1", "property": "band gap", "method": {"name": "HSE06, without phonons or spin–orbit coupling, but for the values that name the coupling", "program": "dft", "known_error": "In our tests on 56 compounds of Tl, Pb or Bi, HSE06 without spin–orbit coupling missed the measured gap by 0.5 eV on average, and was usually too wide."}, "notes": ["HSE06's band edges were sought on its k-mesh, at points where the ground state's bands lie at or near their edges, and where its own levels pointed to a narrower gap. So a place that symmetry doesn't fix is usually taken from those bands, and is only rough.", "The change that spin–orbit coupling makes to the gap is from HSE06 made self-consistent with it.", "HSE06's band edges weren't searched for again with the coupling, so its gap with that may really be narrower.", "In our tests on 16 gaps under 4 eV, HSE06 with the coupling was 0.2 eV narrower than measured on average, and it can be 1 eV narrower in an ionic crystal.", "Coordinates of k are in the reciprocal axes of the conventional cell."], "caution": "The crystal's structure or ground state is in some doubt; see the notes after the results.", "structure": {"cell": {"a": 6.57, "b": 8.997, "c": 14.893, "alpha": 72.64, "beta": 88.34, "gamma": 90.14}, "sites": [["Tl", "2i", 0.2191, 0.4447, 0.1186], ["Tl", "2i", 0.2761, 0.424, 0.6258], ["Tl", "2i", 0.2156, 0.9326, 0.6304], ["Tl", "2i", 0.2775, 0.9389, 0.138], ["H", "2i", 0.0261, 0.7333, 0.4935], ["H", "2i", 0.0201, 0.7735, 0.9906], ["H", "2i", 0.2359, 0.128, 0.8205], ["H", "2i", 0.2396, 0.5575, 0.3169], ["H", "2i", 0.2517, 0.5841, 0.811], ["H", "2i", 0.256, 0.1089, 0.3131], ["H", "2i", 0.4727, 0.7375, 0.9891], ["H", "2i", 0.479, 0.7742, 0.4911], ["P", "2i", 0.2596, 0.803, 0.3761], ["P", "2i", 0.2537, 0.8258, 0.8737], ["P", "2i", 0.2652, 0.3011, 0.3767], ["P", "2i", 0.2698, 0.3285, 0.8783], ["O", "2i", 0.1199, 0.3568, 0.9505], ["O", "2i", 0.1121, 0.8618, 0.9517], ["O", "2i", 0.1187, 0.6861, 0.4525], ["O", "2i", 0.1092, 0.203, 0.4462], ["O", "2i", 0.1436, 0.7318, 0.8204], ["O", "2i", 0.1665, 0.4577, 0.3165], ["O", "2i", 0.1657, 0.2295, 0.8207], ["O", "2i", 0.1488, 0.9491, 0.3235], ["O", "2i", 0.3209, 0.489, 0.8012], ["O", "2i", 0.3459, 0.7118, 0.313], ["O", "2i", 0.3369, 0.9815, 0.8126], ["O", "2i", 0.3235, 0.2145, 0.3018], ["O", "2i", 0.4312, 0.7204, 0.9269], ["O", "2i", 0.4567, 0.3399, 0.4202], ["O", "2i", 0.4349, 0.8555, 0.4306], ["O", "2i", 0.4662, 0.2514, 0.9179]], "relaxed_in": "r²SCAN", "starting_structure": "a measured one from the Crystallography Open Database"}, "values": {"band_gap_eV": 5.36, "gap_type": "indirect, but nearly direct", "valence_top_at": "near k = (−0.01, 0.1, 0.54)", "conduction_bottom_at": "zone-boundary point k = (0, 0, 0.5)", "least_direct_gap_eV": 5.38, "least_direct_gap_at": "zone-boundary point k = (0, 0, 0.5)", "band_gap_with_spin_orbit_eV": 5.13, "least_direct_gap_with_spin_orbit_eV": 5.15}, "ground_state": {"method": "r²SCAN", "program": "dft", "energy_above_hull_meV_per_atom": 0, "band_gap_eV": 4.56, "band_gap_with_spin_orbit_eV": 4.32, "magnetic_order": "none"}, "notes_on_the_results": {"notes": ["At their nearest, the two edges' k-points lie 0.07 Å⁻¹ apart.", "The remaining notes are on the crystal's structure and ground state.", "The ground state's band edges weren't searched for again with spin–orbit coupling, so its gap with that may be too wide."]}, "run_times": {"this_property": ["HSE06 single point with band energies, 2 runs (64 atoms): 22 s (6 k-points, bands at 2 k-points) and 29 s (8 k-points, bands at 5 k-points) on 32 vCPUs (AMD EPYC).", "HSE06+SOC single point with band energies (64 atoms, 6 k-points, bands at 2 k-points): 2.8 min on 32 vCPUs (AMD EPYC).", "Together these used 2.0 vCPU-hours."]}}